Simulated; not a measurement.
{"formula": "Li16Ta2ON8", "space_group": "R-3", "property": "surface energy and band edges", "of": {"face": "(0 0 0 1)", "termination": "3 Li, with 3 N at 0.84 Å beneath it as cut"}, "method": {"name": "r²SCAN on a slab, with HSE06 for the band edges that are marked so", "program": "dft", "known_error": "In our tests on ten faces, ionisation energies were on average 0.4 eV off in HSE06 and 0.8 in r²SCAN, and up to 1.1 and 1.7 too low (MgO), and seven faces' affinities 0.3 and 0.4 eV off on average, and up to 0.9 and 1.2; the surface energy is untested."}, "notes": ["The band edges are the crystal's own, and leave out the face's states in the gap.", "The cut breaks 19.6 Li–N (2.10 Å) bonds per nm², for the two new faces together.", "The slab is bare and stoichiometric. A learned potential (PET-OMat) chose its cut and starting positions, from which r²SCAN relaxed it, with its middle held. A reconstruction may have been missed.", "The values leave out spin–orbit coupling.", "The remaining notes are on the crystal's structure and ground state.", "The gap in r²SCAN is typically 20 to 30% too narrow, by our tests."], "caution": "Some of these results are doubtful; see the notes after them.", "values": {"surface_energy_J_per_m2": 0.65, "ionisation_energy_eV": 3.51, "electron_affinity_eV": -0.44, "ionisation_energy_hse06_eV": 3.94, "electron_affinity_hse06_eV": -0.56, "gap_at_face_eV": 2.66, "empty_surface_states_below_conduction_bottom_eV": 1.28, "tensile_surface_stress_averaged_over_directions_N_per_m": 1.3, "outer_atoms_move_out_from_slab_middle_A": {"Li": -0.07}}, "structure": {"cell": {"a": 5.939, "c": 25.298}, "sites": [["Li", "6c", 0, 0, 0.0775], ["Li", "6c", 0, 0, 0.4174], ["Li", "18f", 0.0076, 0.3676, 0.3097], ["Li", "18f", 0.0239, 0.3898, 0.8085], ["Ta", "6c", 0, 0, 0.2494], ["O", "3a", 0, 0, 0], ["N", "6c", 0, 0, 0.3265], ["N", "18f", 0.0011, 0.3119, 0.2246]], "relaxed_in": "r²SCAN", "starting_structure": "a calculated one from the Materials Project", "slab": {"atoms": 81, "thickness_A": 25.3, "surface_cell": {"a": 5.94, "b": 5.94, "gamma": 120.0}}}, "ground_state": {"method": "r²SCAN", "program": "dft", "energy_above_hull_meV_per_atom": 0, "magnetic_order": "none"}, "notes_on_the_results": {"notes": ["The lowest of the face's empty states lies only 0.84 eV under the vacuum level, and so may reach well outside the face."]}, "run_times": {"this_property": ["The learned potential PET-OMat, first guess at the structure, which DFT may not use (27 atoms): 7 s on 4 vCPUs (Intel Xeon).", "The learned potential PET-OMat, screening and relaxations of candidate slabs, 4 runs: from 1.8 min (at most 128 atoms, 1 face) to 11 min (at most 200 atoms, 5 faces) on 16 vCPUs (AMD EPYC), summing to 23 min.", "r²SCAN relaxation in a fixed cell, 6 runs (cell with vacuum): from 7 s (54 atoms, 9 k-points, 5 steps) to 59 s (162 atoms, 6 k-points, 5 steps) on 16 vCPUs, summing to 2.8 min.", "r²SCAN single point, 9 runs: from 5 s (54 atoms, 16 k-points, cell with vacuum) to 82 s (162 atoms, 8 k-points, cell with vacuum) on 16 vCPUs, summing to 3.3 min.", "r²SCAN single point, 3 runs: from 14 s (27 atoms, 48 k-points) to 14 s (27 atoms, 56 k-points) on 4 vCPUs (Intel Xeon), summing to 42 s.", "r²SCAN single point with band energies, 3 runs (cell with vacuum): from 33 s (81 atoms, 16 k-points, bands at 14 k-points) to 4.5 min (162 atoms, 8 k-points, bands at 22 k-points) on 16 vCPUs, summing to 5.9 min.", "r²SCAN single point with band energies, 2 runs (27 atoms, bands at 1 k-point): 6 s (25 k-points) and 7 s (32 k-points) on 4 vCPUs (Intel Xeon).", "HSE06 single point with band energies (27 atoms, 25 k-points, bands at 3 k-points): 13 s on 16 vCPUs (AMD EPYC).", "HSE06 single point, 3 runs (cell with vacuum): from 20 s (54 atoms, 9 k-points) to 1.7 min (81 atoms, 6 k-points) on 16 vCPUs, summing to 3.0 min.", "Together these used 10 vCPU-hours.", "These runs were for 3 cuts of its faces together."]}}